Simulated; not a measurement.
{"material": "amorphous Si₀.₉Ga₀.₁O₁.₆₇N₀.₁₉ on 4H-SiC", "family": "amorphous insulators on GaN and silicon carbide", "design": {"channel": "4H-SiC", "host": "Si", "guest": "Ga", "share": 0.1, "nitrogen": 0.1}, "what": "one cell of amorphous Si₀.₉Ga₀.₁O₁.₆₇N₀.₁₉", "formula": "Ga4N8O68Si37", "method": "Quenched from the melt with the learned potential PET-MAD, which also gave the vibrations, and relaxed with its cell in r²SCAN (our DFT code). The gap with vibrations is from one snapshot, so its difference from the gap at rest is noisy. A gap is at Γ. It passes over one filled level for every 20 anions, and up to as many empty ones that are spread over fewer than ten atoms. The optical permittivity is from r²SCAN in VASP.", "check_against_measurements": {"summary": "Barriers for holes were compared with 18 photoemission values from three groups, mostly of simple oxides on GaN. A change of insulator within one group's values was 0.63 eV off, against 1.03 eV for predicting no change, but among the metal oxides alone it was hardly better than predicting no change. Barriers for electrons failed the same check (1.6 eV off, no better than no change), and oxynitrides, the interface's own dipole and the other properties are unchecked.", "properties": {"barrier for holes": {"bar": "missed, with an error in a change of 0.63 eV, where 0.5 was allowed and predicting no change gives 1.03", "least_change_taken_as_resolved": "0.65 eV"}}, "failed": {"barrier for electrons": "an error in a change of 1.63 eV, against a bar of 0.50 and 1.60 for predicting no change"}}, "known_limit": "Against 12 measured cases on GaN and SiC, ten of this method's conduction edges were within about 0.8 eV, as often high as low. MgO's was about 3 eV too low, and that of an oxide of Al and Ti 1.5 eV too high. So a change in the barrier for electrons between insulators was no better than predicting none.", "caveats": ["By our own rule, a cell is partly crystallised if its cations' strongest Bragg peak is over half a perfect crystal's. Glassy ones have 0.15 to 0.4 of it, and some lie between.", "The hybrid's gaps of these glasses can miss those of real films by about 2 eV either way. Silica's is 9.9 eV against a measured 8.9 (Afanas'ev and Stesmans, 2000), and MgO's barriers on GaN are 2.3 eV for holes and 0.1 for electrons, against a measured 1.2 and 2.8 (Supardan and colleagues, 2019)."], "quench_ps": 13.8, "partly_crystallised": false, "density_g_cm3": 2.562, "optical_permittivity_zz": 2.376, "gap_ev": {"r2scan": 4.815, "hse06": 5.954, "dielectric_dependent_pbe0": 8.401, "dielectric_dependent_pbe0_with_vibrations": 8.308}, "cations": {"Ga": {"anions_around": 3.25, "median_bond_angstrom": 1.767}, "Si": {"anions_around": 4.027, "median_bond_angstrom": 1.627}}, "largest_force_left_ev_angstrom": 0.044, "structure_from_learned_potential": {"lattice_angstrom": [[11.815, 0.0, 0.0], [0.0, 11.815, 0.0], [0.0, 0.0, 11.815]], "sites_fractional": [["Si", 0.0543, 0.2458, 0.4009], ["O", 0.8619, 0.8084, 0.8256], ["Si", 0.9379, 0.4876, 0.0413], ["O", 0.931, 0.1931, 0.3766], ["O", 0.7781, 0.7038, 0.5212], ["O", 0.5095, 0.171, 0.5431], ["O", 0.2886, 0.4365, 0.2775], ["Si", 0.7282, 0.4701, 0.1863], ["O", 0.737, 0.1639, 0.5027], ["Ga", 0.4471, 0.6297, 0.474], ["O", 0.0719, 0.4461, 0.6635], ["O", 0.4537, 0.2606, 0.0352], ["O", 0.7006, 0.9047, 0.6906], ["N", 0.9348, 0.602, 0.7569], ["Si", 0.749, 0.1342, 0.1491], ["O", 0.8712, 0.2366, 0.6939], ["O", 0.0646, 0.1431, 0.7441], ["O", 0.2354, 0.2912, 0.6711], ["O", 0.1367, 0.6604, 0.6511], ["O", 0.8141, 0.8036, 0.2669], ["O", 0.2079, 0.4328, 0.487], ["O", 0.4286, 0.2911, 0.8147], ["O", 0.1342, 0.7867, 0.2315], ["O", 0.57, 0.911, 0.0058], ["O", 0.1244, 0.5749, 0.3209], ["Si", 0.0741, 0.5647, 0.7259], ["Si", 0.3956, 0.2066, 0.9217], ["O", 0.0663, 0.1877, 0.0596], ["Si", 0.4905, 0.8199, 0.9383], ["Si", 0.399, 0.5168, 0.2597], ["Si", 0.1172, 0.7094, 0.3478], ["O", 0.0796, 0.3565, 0.3225], ["Si", 0.5558, 0.344, 0.7903], ["O", 0.7486, 0.9719, 0.9061], ["O", 0.998, 0.7333, 0.4083], ["O", 0.6231, 0.3193, 0.9094], ["Si", 0.8068, 0.1349, 0.3877], ["Si", 0.7303, 0.6495, 0.0263], ["O", 0.7012, 0.6003, 0.1488], ["O", 0.8132, 0.4446, 0.6116], ["O", 0.9049, 0.1689, 0.9001], ["Si", 0.1897, 0.947, 0.6597], ["Si", 0.9335, 0.141, 0.7689], ["O", 0.388, 0.8851, 0.871], ["Si", 0.6623, 0.6584, 0.5801], ["O", 0.9867, 0.9505, 0.2136], ["N", 0.2545, 0.1743, 0.9357], ["O", 0.9551, 0.3685, 0.9791], ["Si", 0.7057, 0.9168, 0.0241], ["N", 0.5909, 0.571, 0.4878], ["Ga", 0.8507, 0.7398, 0.3982], ["O", 0.2541, 0.642, 0.0128], ["O", 0.4424, 0.7445, 0.0414], ["Ga", 0.0835, 0.874, 0.8755], ["Si", 0.7951, 0.9249, 0.7871], ["Si", 0.2388, 0.7166, 0.5781], ["Si", 0.133, 0.6173, 0.9622], ["Si", 0.6281, 0.2381, 0.5505], ["Si", 0.5856, 0.8943, 0.6169], ["N", 0.4749, 0.9739, 0.6684], ["O", 0.725, 0.4667, 0.3218], ["Si", 0.4026, 0.9947, 0.7896], ["Si", 0.9466, 0.2335, 0.0114], ["Si", 0.5698, 0.6005, 0.8287], ["O", 0.8645, 0.6074, 0.978], ["O", 0.185, 0.9573, 0.3402], ["O", 0.6462, 0.3807, 0.1224], ["O", 0.1875, 0.0068, 0.1267], ["O", 0.0589, 0.5463, 0.0556], ["O", 0.1512, 0.0192, 0.5513], ["O", 0.3513, 0.0431, 0.4641], ["N", 0.6468, 0.2852, 0.6868], ["O", 0.882, 0.017, 0.7388], ["O", 0.6168, 0.3417, 0.4651], ["O", 0.5534, 0.7456, 0.8401], ["O", 0.273, 0.032, 0.7404], ["O", 0.6549, 0.5835, 0.9384], ["Si", 0.4679, 0.0421, 0.5363], ["O", 0.7297, 0.1721, 0.2797], ["O", 0.7454, 0.7835, 0.0292], ["Si", 0.611, 0.4592, 0.4005], ["Si", 0.3904, 0.6193, 0.0182], ["O", 0.141, 0.5451, 0.8456], ["O", 0.855, 0.211, 0.1091], ["O", 0.6414, 0.1651, 0.073], ["O", 0.2703, 0.8419, 0.6266], ["O", 0.5472, 0.4764, 0.763], ["O", 0.8613, 0.4617, 0.1494], ["O", 0.3887, 0.6323, 0.3331], ["O", 0.2077, 0.7376, 0.4467], ["O", 0.0922, 0.0071, 0.9362], ["O", 0.3508, 0.6406, 0.5877], ["O", 0.8297, 0.0001, 0.3647], ["O", 0.5737, 0.961, 0.4929], ["O", 0.5668, 0.7619, 0.5858], ["Si", 0.5903, 0.2872, 0.0372], ["Si", 0.2164, 0.0489, 0.4343], ["O", 0.5076, 0.4496, 0.3101], ["N", 0.0495, 0.7329, 0.9274], ["Si", 0.9247, 0.6945, 0.8656], ["N", 0.6925, 0.6222, 0.7165], ["Si", 0.8077, 0.535, 0.7207], ["O", 0.7941, 0.4257, 0.8093], ["Si", 0.1492, 0.3597, 0.591], ["Si", 0.8522, 0.9328, 0.2446], ["Si", 0.1231, 0.9264, 0.2227], ["Ga", 0.2023, 0.1901, 0.7816], ["N", 0.767, 0.9887, 0.137], ["O", 0.4542, 0.0902, 0.8725], ["O", 0.0556, 0.2789, 0.5325], ["O", 0.0864, 0.8944, 0.7274], ["Si", 0.1754, 0.4517, 0.3526], ["O", 0.442, 0.5761, 0.9015], ["O", 0.416, 0.5388, 0.1258], ["Si", 0.1582, 0.0934, 0.0186], ["Si", 0.783, 0.3382, 0.7009], ["O", 0.1652, 0.1649, 0.3832]]}, "structure_after_r2scan": {"lattice_angstrom": [[11.829, -0.159, -0.062], [-0.159, 11.865, 0.157], [-0.062, 0.157, 11.634]], "sites_fractional": [["Si", 0.0508, 0.2464, 0.4006], ["O", 0.8669, 0.8126, 0.8228], ["Si", 0.9358, 0.488, 0.0432], ["O", 0.9268, 0.1911, 0.3808], ["O", 0.7796, 0.6987, 0.5212], ["O", 0.509, 0.1697, 0.5491], ["O", 0.2869, 0.4272, 0.276], ["Si", 0.729, 0.4696, 0.1914], ["O", 0.7345, 0.1585, 0.508], ["Ga", 0.4441, 0.6264, 0.4727], ["O", 0.0698, 0.447, 0.6658], ["O", 0.4572, 0.253, 0.0387], ["O", 0.703, 0.9056, 0.6847], ["N", 0.9353, 0.6069, 0.7546], ["Si", 0.7509, 0.1314, 0.1496], ["O", 0.8737, 0.2461, 0.6943], ["O", 0.0656, 0.1521, 0.7485], ["O", 0.238, 0.3002, 0.669], ["O", 0.1358, 0.6616, 0.6454], ["O", 0.8142, 0.802, 0.268], ["O", 0.2023, 0.4424, 0.4841], ["O", 0.4318, 0.2861, 0.8132], ["O", 0.1318, 0.7918, 0.2254], ["O", 0.5727, 0.9074, 0.0033], ["O", 0.1317, 0.5751, 0.3031], ["Si", 0.0722, 0.5666, 0.7245], ["Si", 0.3994, 0.2003, 0.9229], ["O", 0.0713, 0.1948, 0.0556], ["Si", 0.4928, 0.8151, 0.937], ["Si", 0.3989, 0.5078, 0.2587], ["Si", 0.119, 0.705, 0.3385], ["O", 0.0741, 0.358, 0.3186], ["Si", 0.557, 0.3459, 0.7898], ["O", 0.7518, 0.9708, 0.9026], ["O", 0.9996, 0.7135, 0.4014], ["O", 0.6226, 0.3293, 0.9131], ["Si", 0.8031, 0.1295, 0.3921], ["Si", 0.7313, 0.6494, 0.0256], ["O", 0.7038, 0.5988, 0.1509], ["O", 0.8108, 0.4521, 0.6113], ["O", 0.9026, 0.1711, 0.902], ["Si", 0.1893, 0.9472, 0.6596], ["Si", 0.9342, 0.1477, 0.7696], ["O", 0.3867, 0.8788, 0.8734], ["Si", 0.6608, 0.6588, 0.5792], ["O", 0.985, 0.954, 0.2181], ["N", 0.2578, 0.1713, 0.934], ["O", 0.9516, 0.3708, 0.9812], ["Si", 0.7081, 0.9148, 0.0228], ["N", 0.5866, 0.5685, 0.4908], ["Ga", 0.8538, 0.729, 0.3959], ["O", 0.2565, 0.6399, 0.0151], ["O", 0.4504, 0.735, 0.0427], ["Ga", 0.0832, 0.8784, 0.8818], ["Si", 0.7983, 0.9274, 0.7828], ["Si", 0.2391, 0.7188, 0.5728], ["Si", 0.1334, 0.6192, 0.9647], ["Si", 0.63, 0.2347, 0.5552], ["Si", 0.5847, 0.8935, 0.6138], ["N", 0.4756, 0.9685, 0.6696], ["O", 0.7257, 0.4717, 0.3287], ["Si", 0.4032, 0.9905, 0.7911], ["Si", 0.9481, 0.2354, 0.0132], ["Si", 0.5681, 0.6004, 0.827], ["O", 0.8636, 0.6081, 0.977], ["O", 0.1806, 0.9579, 0.3454], ["O", 0.6465, 0.3769, 0.1311], ["O", 0.1873, 0.013, 0.1299], ["O", 0.0577, 0.5464, 0.0589], ["O", 0.1474, 0.0253, 0.554], ["O", 0.3476, 0.049, 0.4651], ["N", 0.6493, 0.2855, 0.6914], ["O", 0.883, 0.0246, 0.7343], ["O", 0.6218, 0.3388, 0.4674], ["O", 0.5531, 0.7455, 0.836], ["O", 0.2758, 0.0301, 0.7398], ["O", 0.6517, 0.583, 0.9404], ["Si", 0.4655, 0.0417, 0.5366], ["O", 0.7259, 0.1653, 0.2811], ["O", 0.7483, 0.7829, 0.0279], ["Si", 0.6105, 0.4584, 0.4054], ["Si", 0.3912, 0.6132, 0.0162], ["O", 0.1391, 0.5501, 0.8468], ["O", 0.8624, 0.2068, 0.1167], ["O", 0.6481, 0.1659, 0.0674], ["O", 0.2654, 0.8453, 0.619], ["O", 0.5444, 0.4774, 0.7593], ["O", 0.8609, 0.4608, 0.154], ["O", 0.3874, 0.6229, 0.3288], ["O", 0.2107, 0.735, 0.4376], ["O", 0.0831, 0.0106, 0.9414], ["O", 0.3518, 0.6477, 0.588], ["O", 0.8272, 0.9964, 0.3699], ["O", 0.5677, 0.964, 0.4888], ["O", 0.5689, 0.7625, 0.5787], ["Si", 0.5925, 0.2868, 0.0407], ["Si", 0.2125, 0.0535, 0.4347], ["O", 0.5066, 0.4438, 0.3139], ["N", 0.0516, 0.734, 0.93], ["Si", 0.9276, 0.698, 0.8635], ["N", 0.6922, 0.6249, 0.7188], ["Si", 0.8065, 0.5401, 0.721], ["O", 0.7946, 0.4295, 0.8122], ["Si", 0.1467, 0.3661, 0.5908], ["Si", 0.8507, 0.9325, 0.2484], ["Si", 0.1205, 0.9302, 0.2246], ["Ga", 0.2067, 0.1946, 0.7796], ["N", 0.7663, 0.9872, 0.1376], ["O", 0.455, 0.0851, 0.8754], ["O", 0.0559, 0.2806, 0.5328], ["O", 0.0868, 0.8951, 0.7309], ["Si", 0.1732, 0.4521, 0.3456], ["O", 0.4385, 0.5749, 0.8959], ["O", 0.4175, 0.5274, 0.1223], ["Si", 0.1571, 0.0975, 0.0183], ["Si", 0.7846, 0.3436, 0.7034], ["O", 0.1601, 0.1676, 0.3803]]}, "run_times": ["r²SCAN and HSE06 on the channel's crystal in our DFT code (8 atoms): 8 s on 16 vCPUs (Intel Xeon).", "melt, quench and vibrations of the glass with PET-MAD, 6 runs (117 atoms): 2,548 to 3,934 s each on 4 vCPUs (AMD EPYC).", "r²SCAN relaxation of the glass in our DFT code, 6 runs (117 atoms): 154 to 211 s each on 16 vCPUs (AMD EPYC).", "levels of the glass in our DFT code, once with HSE06 and twice with dielectric-dependent PBE0, 6 runs (117 atoms): 202 to 371 s each on 16 vCPUs (AMD EPYC).", "melt and quench of the insulator on the channel with PET-MAD, 10 runs (291 atoms): 1,149 to 1,743 s each on 16 vCPUs (AMD EPYC, Intel Xeon).", "r²SCAN relaxation of the stack in our DFT code, 10 runs (387 atoms): 165 to 654 s each on 16 vCPUs (AMD EPYC, Intel Xeon)."]}